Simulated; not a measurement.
{"formula": "C15H16ClNO2S", "space_group": "P-1", "property": "electric field gradients and quadrupole couplings", "method": {"name": "r²SCAN+rVV10", "program": "dft", "known_error": "In our tests on 74 crystals, 83 quadrupole couplings of various elements lay typically 10% from the measured ones, and within 25% four times in five, though small ones can be far off."}, "notes": ["The gradients are for atoms at rest. Vzz is the tensor's principal value of largest size. A coupling is the size of eQVzz/h, for the isotope's tabulated quadrupole moment Q (Stone, IAEA, INDC(NDS)-0833, 2021). A site's number counts its element's sites in the structure's order.", "Our tests had no ²H, and no ¹⁴N in a molecule. Where water or a CH₃, NH₃ or NH₄ group turns, a measured coupling is an average, and can be far smaller.", "The remaining notes are on the crystal's structure and ground state.", "In a crystal of molecules, the gap in r²SCAN+rVV10 was typically 35 to 45% narrower than by G₀W₀ in our tests."], "values": {"sites": {"C1": {"Vzz_1e21_V_per_m2": 2.59, "asymmetry": 0.2}, "C2": {"Vzz_1e21_V_per_m2": 3.03, "asymmetry": 0.27}, "C3": {"Vzz_1e21_V_per_m2": 1.19, "asymmetry": 0.29}, "C4": {"Vzz_1e21_V_per_m2": -2.59, "asymmetry": 0.7}, "C5": {"Vzz_1e21_V_per_m2": 0.96, "asymmetry": 0.17}, "C6": {"Vzz_1e21_V_per_m2": 3.11, "asymmetry": 0.15}, "C7": {"Vzz_1e21_V_per_m2": 2.81, "asymmetry": 0.35}, "C8": {"Vzz_1e21_V_per_m2": 2.59, "asymmetry": 0.23}, "C9": {"Vzz_1e21_V_per_m2": 3.21, "asymmetry": 0.17}, "C10": {"Vzz_1e21_V_per_m2": 2.36, "asymmetry": 0.21}, "C11": {"Vzz_1e21_V_per_m2": 0.82, "asymmetry": 0.51}, "C12": {"Vzz_1e21_V_per_m2": 2.35, "asymmetry": 0.13}, "C13": {"Vzz_1e21_V_per_m2": -1.81, "asymmetry": 0.39}, "C14": {"Vzz_1e21_V_per_m2": 3.12, "asymmetry": 0.18}, "C15": {"Vzz_1e21_V_per_m2": -3.8, "asymmetry": 0.4}, "H1": {"Vzz_1e21_V_per_m2": 2.77, "asymmetry": 0.04, "isotope": "2H", "quadrupole_coupling_size_MHz": 0.192, "highest_NQR_line_MHz": 0.146}, "H2": {"Vzz_1e21_V_per_m2": 2.81, "asymmetry": 0.03, "isotope": "2H", "quadrupole_coupling_size_MHz": 0.194, "highest_NQR_line_MHz": 0.147}, "H3": {"Vzz_1e21_V_per_m2": 2.79, "asymmetry": 0.07, "isotope": "2H", "quadrupole_coupling_size_MHz": 0.193, "highest_NQR_line_MHz": 0.148}, "H4": {"Vzz_1e21_V_per_m2": 2.79, "asymmetry": 0.05, "isotope": "2H", "quadrupole_coupling_size_MHz": 0.193, "highest_NQR_line_MHz": 0.147}, "H5": {"Vzz_1e21_V_per_m2": 2.8, "asymmetry": 0.04, "isotope": "2H", "quadrupole_coupling_size_MHz": 0.193, "highest_NQR_line_MHz": 0.147}, "H6": {"Vzz_1e21_V_per_m2": 2.82, "asymmetry": 0.01, "isotope": "2H", "quadrupole_coupling_size_MHz": 0.195, "highest_NQR_line_MHz": 0.147}, "H7": {"Vzz_1e21_V_per_m2": 2.91, "asymmetry": 0.04, "isotope": "2H", "quadrupole_coupling_size_MHz": 0.201, "highest_NQR_line_MHz": 0.153}, "H8": {"Vzz_1e21_V_per_m2": 2.83, "asymmetry": 0.07, "isotope": "2H", "quadrupole_coupling_size_MHz": 0.196, "highest_NQR_line_MHz": 0.151}, "H9": {"Vzz_1e21_V_per_m2": 2.83, "asymmetry": 0.04, "isotope": "2H", "quadrupole_coupling_size_MHz": 0.196, "highest_NQR_line_MHz": 0.149}, "H10": {"Vzz_1e21_V_per_m2": 2.89, "asymmetry": 0.07, "isotope": "2H", "quadrupole_coupling_size_MHz": 0.2, "highest_NQR_line_MHz": 0.153}, "H11": {"Vzz_1e21_V_per_m2": 2.85, "asymmetry": 0.08, "isotope": "2H", "quadrupole_coupling_size_MHz": 0.197, "highest_NQR_line_MHz": 0.152}, "H12": {"Vzz_1e21_V_per_m2": 3.23, "asymmetry": 0.18, "isotope": "2H", "quadrupole_coupling_size_MHz": 0.223, "highest_NQR_line_MHz": 0.177}, "H13": {"Vzz_1e21_V_per_m2": 2.75, "asymmetry": 0.04, "isotope": "2H", "quadrupole_coupling_size_MHz": 0.19, "highest_NQR_line_MHz": 0.145}, "H14": {"Vzz_1e21_V_per_m2": 2.82, "asymmetry": 0.06, "isotope": "2H", "quadrupole_coupling_size_MHz": 0.195, "highest_NQR_line_MHz": 0.149}, "H15": {"Vzz_1e21_V_per_m2": 2.78, "asymmetry": 0.03, "isotope": "2H", "quadrupole_coupling_size_MHz": 0.192, "highest_NQR_line_MHz": 0.146}, "H16": {"Vzz_1e21_V_per_m2": 2.77, "asymmetry": 0.05, "isotope": "2H", "quadrupole_coupling_size_MHz": 0.191, "highest_NQR_line_MHz": 0.146}, "O1": {"Vzz_1e21_V_per_m2": 11.7, "asymmetry": 0.25, "isotope": "17O", "quadrupole_coupling_size_MHz": 7.25, "highest_NQR_line_MHz": 2.15}, "O2": {"Vzz_1e21_V_per_m2": 12.3, "asymmetry": 0.13, "isotope": "17O", "quadrupole_coupling_size_MHz": 7.59, "highest_NQR_line_MHz": 2.27}, "N": {"Vzz_1e21_V_per_m2": -10.1, "asymmetry": 0.32, "isotope": "14N", "quadrupole_coupling_size_MHz": 4.98, "highest_NQR_line_MHz": 4.13}, "S": {"Vzz_1e21_V_per_m2": 3.48, "asymmetry": 0.26, "isotope": "33S", "quadrupole_coupling_size_MHz": 5.84, "highest_NQR_line_MHz": 2.95}, "Cl": {"Vzz_1e21_V_per_m2": 35.1, "asymmetry": 0.14, "Vzz_axis": "towards a neighbouring C", "isotope": "35Cl", "quadrupole_coupling_size_MHz": 69.4, "highest_NQR_line_MHz": 34.8}}}, "structure": {"cell": {"a": 8.086, "b": 8.218, "c": 10.811, "alpha": 90, "beta": 94.96, "gamma": 110.33}, "sites": [["C", "2i", 0.0106, 0.3809, 0.2908], ["C", "2i", 0.0811, 0.3441, 0.6213], ["C", "2i", 0.1112, 0.7905, 0.0695], ["C", "2i", 0.0969, 0.6682, 0.382], ["C", "2i", 0.1344, 0.2061, 0.5645], ["C", "2i", 0.1648, 0.6295, 0.719], ["C", "2i", 0.1447, 0.5293, 0.3422], ["C", "2i", 0.2104, 0.4941, 0.6741], ["C", "2i", 0.3027, 0.8202, 0.1066], ["C", "2i", 0.332, 0.1303, 0.8413], ["C", "2i", 0.3321, 0.5321, 0.3552], ["C", "2i", 0.3928, 0.7545, 0.027], ["C", "2i", 0.4009, 0.9098, 0.2152], ["C", "2i", 0.4204, 0.0682, 0.7593], ["C", "2i", 0.4287, 0.2199, 0.948], ["H", "2i", 0.0262, 0.7266, 0.1412], ["H", "2i", 0.0741, 0.1754, 0.4692], ["H", "2i", 0.0459, 0.2724, 0.2601], ["H", "2i", 0.0679, 0.7097, -0.0154], ["H", "2i", 0.0907, 0.9134, 0.0527], ["H", "2i", 0.091, 0.0852, 0.6138], ["H", "2i", 0.2678, 0.7457, 0.7581], ["H", "2i", 0.1928, 0.1119, 0.822], ["H", "2i", 0.2776, 0.2499, 0.563], ["H", "2i", 0.3486, 0.5061, 0.6777], ["H", "2i", 0.3213, 0.6807, 0.9442], ["H", "2i", 0.3346, 0.8169, 0.485], ["H", "2i", 0.3324, 0.3995, 0.3582], ["H", "2i", 0.3501, 0.0031, 0.6732], ["H", "2i", 0.4037, 0.5932, 0.2765], ["H", "2i", 0.4074, 0.6022, 0.4395], ["O", "2i", 0.154, 0.0237, 0.2755], ["O", "2i", 0.4429, 0.122, 0.4041], ["N", "2i", 0.2304, 0.8277, 0.4294], ["S", "2i", 0.3035, 0.9866, 0.3323], ["Cl", "2i", 0.3269, 0.3031, 0.0533]], "relaxed_in": "r²SCAN+rVV10", "starting_structure": "a measured one from the Crystallography Open Database"}, "ground_state": {"method": "r²SCAN+rVV10", "program": "dft", "energy_above_hull_meV_per_atom": 207, "magnetic_order": "none"}, "notes_on_the_results": {"notes": ["By Löwdin's projections, Cl's p orbital along the axis of Vzz holds 1.27 electrons, and the two across it 1.93 each on average. These counts move charge from anions to cations, so they compare only between sites with like neighbours, and to about 0.03 electron. In our tests such counts followed large changes of a gradient, but not always those of about 10%.", "The remaining notes are on the crystal's structure and ground state.", "Its volume ends 8% smaller than in the measured structure from which it began. The calculation leaves out thermal and zero-point expansion."]}, "run_times": {"this_property": ["r²SCAN+rVV10 single point with electric field gradients (72 atoms, 60 k-points): 29 s on 16 vCPUs (AMD EPYC).", "r²SCAN+rVV10 single point (72 atoms, 60 k-points): 33 s on 16 vCPUs (AMD EPYC).", "Together these used 17 vCPU-minutes."]}}